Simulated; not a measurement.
{"title": "The residual resistivity of amorphous Ta30Al45N25", "composition, at.%": {"Ta": 30.0, "Al": 45.0, "N": 25.0}, "series": ["The residual resistivity of amorphous Ta–Al–N with Ta:Al about 2:3", "The residual resistivity of amorphous Ta–Al–N with about 25 at.% N"], "method": "The Kubo–Greenwood formula, summed by our own script on the levels and velocities of plane-wave PAW DFT in VASP 6.6.1, in r²SCAN, PBEsol and LDA, all on structures that PBEsol relaxed at 520 eV on 2×2×2 k-points. Each method has one self-consistent run on each cell, on 8 other inequivalent k-points, at 400 eV, with a Gaussian smearing of 0.1 eV and the PBE PAW datasets N, Al and Ta. The runs have no spin, and no moments were tried. A periodic cell conducts perfectly by itself, so each one's conductivity, as a mean over directions, was summed with an added scattering rate η of 0.1 to 0.5 eV (a Lorentzian's half width), and fitted to 1/(ρ + aη) + cη. The result is the cells' mean ρ, and the extrapolation is our own. The atoms are at rest, so it leaves out phonons, as well as grain boundaries, surfaces, spin–orbit coupling and localisation beyond the cell.", "structures found by": "Three glasses of 140 atoms in a cube were quenched on the learned potential PET-MAD-XS, which has no spin, with every mass set to 40 u. Each random packing was held at 4200 K for 4 ps, cooled to 1260 K at a fixed volume, in 20 ps, and then further at zero pressure. The learned potential PET-MAD relaxed its atoms, and PBEsol then relaxed those and its volume. That is a far faster quench than any real one, and a deposited film may be less dense, differently ordered, partly crystalline or of several phases.", "our tests": "We haven't tested the size of the glass's cell, or the speed of its quench.", "lab check": "This method missed its lab check on glasses. r²SCAN (or PBEsol, for one with moments) was off by a factor of 1.5 on average, where our limit for passing is 1.35, against the measured resistivities of 14 amorphous alloys of transition metals with Si, Al or N. It was too low for 12 of them, and sevenfold too low for the richest in Si. It also put two of Ti with Si in the wrong order, among three pairs that differ only in composition. All were of two elements, only one had N, and none had Cu, Ru, Rh, Ir, B, C, O or two transition metals.", "results": {"r²SCAN": {"the residual resistivity, in µΩ·cm": 259, "the same from each cell alone, µΩ·cm": [258, 280, 238], "the same from η of 0.2 to 0.6 eV, µΩ·cm": 255, "states at the Fermi level, per eV and atom": 0.33}, "PBEsol": {"the residual resistivity, in µΩ·cm": 242, "the same from each cell alone, µΩ·cm": [242, 261, 222], "the same from η of 0.2 to 0.6 eV, µΩ·cm": 238, "states at the Fermi level, per eV and atom": 0.37}, "LDA": {"the residual resistivity, in µΩ·cm": 240, "the same from each cell alone, µΩ·cm": [242, 259, 221], "the same from η of 0.2 to 0.6 eV, µΩ·cm": 237, "states at the Fermi level, per eV and atom": 0.37}}, "the methods' range, as % of their mean": 8, "each element's rough share of the states at the Fermi level within the atoms' spheres, in r²SCAN, %": {"Ta": 81, "Al": 11, "N": 8}, "the relaxed cells, in PBEsol": {"density, g/cm³": 8.05, "shortest and typical distance from an atom of the first element to the nearest of the second, Å": {"N–N": [2.51, 2.74], "N–Ta": [1.97, 2.08], "N–Al": [1.81, 1.92], "Ta–Ta": [2.6, 2.84], "Ta–Al": [2.59, 2.74], "Al–Al": [2.5, 2.63]}}, "the first cell": {"vectors, Å": [[12.639, 0.0, 0.0], [0.0, 12.639, 0.0], [0.0, 0.0, 12.639]], "atoms, Å": [["N", 11.6, 11.9, 8.31], ["N", 5.17, 4.56, 8.97], ["N", 8.26, 4.36, 9.11], ["N", 4.13, 10.51, 2.65], ["N", 7.53, 5.35, 1.49], ["N", 6.26, 6.93, 8.47], ["N", 6.06, 3.54, 2.89], ["N", 10.64, 10.14, 0.64], ["N", 2.53, 0.13, 2.68], ["N", 2.55, 11.66, 9.9], ["N", 5.98, 1.91, 6.09], ["N", 0.4, 10.7, 4.75], ["N", 0.82, 0.96, 7.27], ["N", 4.72, 4.07, 6.34], ["N", 1.91, 4.01, 7.96], ["N", 8.25, 10.03, 8.14], ["N", 5.58, 7.29, 4.47], ["N", 2.77, 9.02, 9.78], ["N", 10.39, 5.4, 1.35], ["N", 3.25, 6.3, 10.3], ["N", 12.14, 2.98, 1.69], ["N", 10.06, 2.1, 9.68], ["N", 5.86, 5.34, 11.4], ["N", 7.86, 9.34, 1.93], ["N", 1.99, 11.22, 0.11], ["N", 5.34, 8.36, 10.55], ["N", 3.35, 0.93, 12.25], ["N", 2.95, 4.9, 0.96], ["N", 2.91, 3.77, 11.32], ["N", 8.66, 0.23, 8.18], ["N", 0.7, 6.43, 7.66], ["N", 9.93, 7.1, 9.86], ["N", 3.68, 2.2, 9.23], ["N", 7.95, 9.36, 11.04], ["N", 6.01, 0.8, 9.0], ["Al", 0.68, 6.49, 2.47], ["Al", 2.1, 7.2, 4.52], ["Al", 2.42, 1.95, 3.2], ["Al", 12.13, 2.3, 9.65], ["Al", 11.31, 10.23, 11.39], ["Al", 9.91, 2.12, 11.58], ["Al", 7.14, 2.17, 11.97], ["Al", 9.62, 6.12, 11.46], ["Al", 7.52, 3.53, 1.73], ["Al", 7.14, 6.11, 12.48], ["Al", 10.7, 0.47, 5.37], ["Al", 8.95, 1.5, 1.37], ["Al", 8.28, 11.24, 10.93], ["Al", 10.97, 5.64, 3.16], ["Al", 5.46, 0.11, 6.07], ["Al", 11.73, 2.38, 3.46], ["Al", 10.99, 9.02, 6.43], ["Al", 5.73, 5.41, 7.37], ["Al", 12.17, 7.42, 4.65], ["Al", 9.05, 10.89, 4.8], ["Al", 12.49, 0.11, 11.53], ["Al", 1.32, 9.09, 2.77], ["Al", 12.25, 1.16, 1.17], ["Al", 9.72, 7.83, 4.14], ["Al", 12.27, 4.91, 10.53], ["Al", 5.18, 6.46, 10.0], ["Al", 5.5, 8.01, 1.1], ["Al", 6.08, 0.07, 10.81], ["Al", 8.14, 3.95, 7.13], ["Al", 4.5, 10.46, 6.78], ["Al", 2.19, 10.22, 5.25], ["Al", 12.24, 4.46, 5.09], ["Al", 10.59, 2.89, 6.48], ["Al", 10.54, 3.61, 0.92], ["Al", 8.87, 1.84, 3.89], ["Al", 9.31, 10.46, 2.1], ["Al", 1.16, 3.95, 1.6], ["Al", 8.08, 8.63, 0.16], ["Al", 2.32, 2.14, 7.85], ["Al", 7.08, 12.55, 3.53], ["Al", 2.04, 4.3, 4.34], ["Al", 9.09, 4.26, 4.46], ["Al", 1.11, 8.11, 0.32], ["Al", 2.17, 5.53, 6.82], ["Al", 11.57, 10.11, 3.77], ["Al", 3.31, 8.06, 6.75], ["Al", 4.74, 1.83, 0.49], ["Al", 2.07, 0.34, 0.87], ["Al", 4.55, 9.83, 9.36], ["Al", 7.59, 6.15, 5.45], ["Al", 10.12, 3.95, 9.01], ["Al", 6.66, 4.13, 10.15], ["Al", 8.91, 6.59, 1.81], ["Al", 7.39, 12.18, 0.56], ["Al", 6.4, 10.46, 5.1], ["Al", 11.94, 6.02, 0.35], ["Al", 0.73, 8.26, 6.86], ["Al", 3.65, 11.82, 11.57], ["Al", 2.57, 1.94, 10.85], ["Al", 5.25, 1.73, 3.06], ["Al", 2.72, 12.58, 6.37], ["Al", 10.68, 12.53, 2.79], ["Al", 4.5, 4.38, 12.39], ["Ta", 5.78, 10.09, 11.84], ["Ta", 6.05, 5.9, 2.87], ["Ta", 7.16, 8.38, 3.63], ["Ta", 4.3, 5.75, 5.11], ["Ta", 12.13, 9.87, 8.79], ["Ta", 10.22, 5.83, 6.25], ["Ta", 5.39, 2.61, 7.99], ["Ta", 6.85, 11.61, 8.17], ["Ta", 0.09, 11.7, 6.54], ["Ta", 3.48, 8.1, 11.54], ["Ta", 9.59, 9.09, 9.43], ["Ta", 11.97, 7.66, 10.85], ["Ta", 11.4, 6.96, 8.34], ["Ta", 6.93, 8.75, 9.22], ["Ta", 10.35, 12.64, 9.75], ["Ta", 1.96, 5.61, 11.98], ["Ta", 11.34, 8.47, 1.68], ["Ta", 4.02, 4.07, 2.49], ["Ta", 1.44, 10.17, 10.97], ["Ta", 3.22, 6.85, 1.8], ["Ta", 4.24, 8.77, 3.81], ["Ta", 6.35, 3.63, 4.93], ["Ta", 5.9, 7.99, 6.51], ["Ta", 12.51, 4.42, 7.75], ["Ta", 0.07, 10.89, 1.11], ["Ta", 10.16, 12.17, 0.12], ["Ta", 1.61, 7.34, 9.34], ["Ta", 0.84, 12.62, 9.12], ["Ta", 6.07, 10.5, 2.09], ["Ta", 4.1, 12.62, 8.76], ["Ta", 8.47, 6.47, 8.43], ["Ta", 2.17, 10.26, 8.15], ["Ta", 0.75, 1.92, 5.55], ["Ta", 4.01, 12.02, 3.92], ["Ta", 8.41, 8.68, 6.48], ["Ta", 3.32, 9.85, 0.94], ["Ta", 9.77, 11.3, 7.39], ["Ta", 7.9, 1.84, 9.22], ["Ta", 0.72, 12.4, 3.61], ["Ta", 3.2, 4.37, 9.45], ["Ta", 7.99, 1.25, 6.39], ["Ta", 3.87, 2.39, 5.42]]}, "run_times": ["melting and quenching, on the learned potential PET-MAD-XS, 3 runs (140 atoms): 1,399 to 1,559 s each on 4 vCPUs (AMD EPYC).", "relaxations with the learned potential PET-MAD, and not DFT, 3 runs (140 atoms): 31 to 67 s each on 4 vCPUs (AMD EPYC).", "PBEsol relaxation, in VASP, 5 runs (140 atoms): 533 to 1,895 s each on 32 vCPUs (AMD EPYC, Intel Xeon).", "r²SCAN single point with optical matrix elements, in VASP, 3 runs (140 atoms): 843 to 974 s each on 32 vCPUs (AMD EPYC, Intel Xeon).", "PBEsol single point with optical matrix elements, in VASP, 3 runs (140 atoms): 347 to 630 s each on 32 vCPUs (AMD EPYC, Intel Xeon).", "LDA single point with optical matrix elements, in VASP, 3 runs (140 atoms): 454 to 579 s each on 32 vCPUs (AMD EPYC)."]}